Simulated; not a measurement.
{"conductor": "NiSi2 (fluorite)", "space_group": "Fm-3m (225)", "shape": "a free-standing (110) film", "atoms_in_the_bare_cut's_repeat": "Ni16Si32", "nominal_thickness_nm_at_r²SCAN's_lattice": 3.05, "series": ["The (110) films of NiSi2 (fluorite)", "Conductors' bare films of about 3 nm in thickness"], "about": "The ballistic conductance counts the channels that are open along the current, with the atoms at rest. It's the most that this perfect periodic structure could pass, with ideal contacts, and isn't a resistivity: a real line conducts far less once it's longer than a mean free path, and roughness can scatter its surface's states most.", "method": "Plane-wave PAW DFT in VASP, in r²SCAN, PBEsol and RPBE, at 450 eV, with the datasets Si and Ni, about 15 Å of vacuum and no dipole correction. The structure is r²SCAN's, and in PBEsol and RPBE it's scaled evenly to that method's own bulk volume, without being relaxed again. The self-consistent run, which gives the work function, has a Gaussian smearing of 0.06 eV, and k-points that span 60 Å or more. In its fixed potential we took the bands and their slopes at 108 k-points in r²SCAN. Our own script then continued each level linearly across its cell of that mesh, found the chemical potential at 300 K, and averaged the number of open channels over the electrons' energies. The bulk's values are calculated likewise, along the same direction. The nominal thickness is that of a layer that holds the conductor's atoms at the bulk's mean volume for an atom. The excess energy is at 0 K, over as much of the bulk crystal as its atoms make. 1 fΩ m² is 10⁻¹⁵ Ω m², and one quantum is 77.5 µS.", "structure_found_by": "It's a flat cut through the crystal. It keeps r²SCAN's bulk lattice along its plane, in the shortest repeat. PBEsol relaxed all its atoms, both as cut and from a shaken start with no symmetry. The shaken one ended no lower, to within 13 meV, so r²SCAN then relaxed the other. Longer repeats and other packings weren't searched, so it needn't be the lowest form, and a real film might reconstruct or break up. r²SCAN's relaxation has 0.1 eV of smearing, and k-points that span 40 Å or more. With those it also tried a start with parallel moments and one with mixed signs. No moment of 0.1 μB stayed that lowers the cell by 3 meV, so the final runs start with no spin.", "tests": "Our sums gave free electrons' exact conductance within 1% in one, two and three dimensions, but they can miscount at a node or a small gap, usually upwards, unless the mesh there is very fine. Several metals' bulk conductances are within about 1% of those that a second code, our DFT code, gave by another method, and CoSi's and CuAl2's within 3%. A finer mesh moved most tested bulks' by at most about 1%. In seven films, of Cu, Ru, Mo, NiAl, MoP, CoSi and NbAs, a cutoff of 600 eV, 5 Å more vacuum, denser k-points or a finer mesh for the bands moved r²SCAN's conductance by at most 1.1%, its excess energy by 0.4% and its work function by 0.03 eV (0.7%). ", "lab_check": "The conductance hasn't been checked against measurements. The work functions missed our check, on 24 clean faces of ten elements, in films of 1.5 nm or more, against Derry, Kern and Worth's recommended values (as arXiv:1902.07811 quotes them). On average r²SCAN's were 0.28 eV (5.9%) off, PBEsol's 0.20 eV (4.2%) and RPBE's 0.41 eV (8.7%), mostly too low, where our mark was 5%. Their changes between faces were 38 to 43% off, against a mark of 35%, though about 89% had the right sign.", "results": {"r²SCAN": {"ballistic_conductance_along": {"[1-10]": {"in_quanta_of_2e2_over_h_per_nm_of_width": 16.4, "per_area_of_the_cross_section_per_fOhm_m2": 0.418, "the_bulk's_per_fOhm_m2": 0.551, "over_the_bulk's": 0.758, "quanta_with_the_chemical_potential_shifted_by_eV": {"-0.2": 15.2, "-0.1": 16.3, "+0.1": 16.9, "+0.2": 19.3}, "conductivity_over_the_bulk's_if_all_states_had_one_lifetime": 0.673}, "[001]": {"in_quanta_of_2e2_over_h_per_nm_of_width": 19.1, "per_area_of_the_cross_section_per_fOhm_m2": 0.485, "the_bulk's_per_fOhm_m2": 0.522, "over_the_bulk's": 0.929, "quanta_with_the_chemical_potential_shifted_by_eV": {"-0.2": 16.6, "-0.1": 18.0, "+0.1": 20.0, "+0.2": 21.6}, "conductivity_over_the_bulk's_if_all_states_had_one_lifetime": 0.784}}, "density_of_states_at_the_chemical_potential_per_eV_and_atom_of_the_conductor": 0.254, "the_bulk's_density_of_states": 0.272, "work_function_eV": 4.63, "excess_energy_eV_per_atom": 0.065, "excess_energy_per_nominal_surface_J_m2": 1.22}, "PBEsol": {"lengths_scaled_by": 1.0016, "ballistic_conductance_along": {"[1-10]": {"in_quanta_of_2e2_over_h_per_nm_of_width": 17.1, "per_area_of_the_cross_section_per_fOhm_m2": 0.433, "the_bulk's_per_fOhm_m2": 0.584, "over_the_bulk's": 0.742, "quanta_with_the_chemical_potential_shifted_by_eV": {"-0.2": 16.5, "-0.1": 17.0, "+0.1": 18.0, "+0.2": 21.6}, "conductivity_over_the_bulk's_if_all_states_had_one_lifetime": 0.656}, "[001]": {"in_quanta_of_2e2_over_h_per_nm_of_width": 19.7, "per_area_of_the_cross_section_per_fOhm_m2": 0.499, "the_bulk's_per_fOhm_m2": 0.552, "over_the_bulk's": 0.904, "quanta_with_the_chemical_potential_shifted_by_eV": {"-0.2": 17.8, "-0.1": 18.5, "+0.1": 21.1, "+0.2": 23.4}, "conductivity_over_the_bulk's_if_all_states_had_one_lifetime": 0.761}}, "density_of_states_at_the_chemical_potential_per_eV_and_atom_of_the_conductor": 0.264, "the_bulk's_density_of_states": 0.29, "work_function_eV": 4.65, "excess_energy_eV_per_atom": 0.071, "excess_energy_per_nominal_surface_J_m2": 1.33}, "RPBE": {"lengths_scaled_by": 1.0172, "ballistic_conductance_along": {"[1-10]": {"in_quanta_of_2e2_over_h_per_nm_of_width": 17.7, "per_area_of_the_cross_section_per_fOhm_m2": 0.442, "the_bulk's_per_fOhm_m2": 0.595, "over_the_bulk's": 0.742, "quanta_with_the_chemical_potential_shifted_by_eV": {"-0.2": 17.2, "-0.1": 18.0, "+0.1": 18.7, "+0.2": 21.2}, "conductivity_over_the_bulk's_if_all_states_had_one_lifetime": 0.641}, "[001]": {"in_quanta_of_2e2_over_h_per_nm_of_width": 20.2, "per_area_of_the_cross_section_per_fOhm_m2": 0.506, "the_bulk's_per_fOhm_m2": 0.569, "over_the_bulk's": 0.889, "quanta_with_the_chemical_potential_shifted_by_eV": {"-0.2": 17.6, "-0.1": 19.2, "+0.1": 21.2, "+0.2": 23.2}, "conductivity_over_the_bulk's_if_all_states_had_one_lifetime": 0.744}}, "density_of_states_at_the_chemical_potential_per_eV_and_atom_of_the_conductor": 0.272, "the_bulk's_density_of_states": 0.3, "work_function_eV": 4.51, "excess_energy_eV_per_atom": 0.052, "excess_energy_per_nominal_surface_J_m2": 0.94}}, "agreement_on_the_conductance_per_area": {"[1-10]": {"range_across_methods_as_percent_of_their_mean": 6, "it_is": "below the bulk's in every method"}, "[001]": {"range_across_methods_as_percent_of_their_mean": 4, "it_is": "below the bulk's in every method"}}, "inside_the_film": {"about": "In r²SCAN. The shares of the conductance along [1-10] weigh each state by its projections on the atoms' spheres, which favour d orbitals.", "layers": 16, "spacings_of_the_top_layers_in_the_bulk_and_here_A": [[1.903, 1.895], [1.903, 1.912], [1.903, 1.893]], "percent_of_the_conductance_by_layer_from_the_top": [["NiSi2", 7.2], ["NiSi2", 5.1], ["NiSi2", 4.8], ["NiSi2", 5.6], ["NiSi2", 6.8], ["NiSi2", 6.9], ["NiSi2", 7.0], ["NiSi2", 6.6], ["NiSi2", 6.6], ["NiSi2", 7.0], ["NiSi2", 6.9], ["NiSi2", 6.8], ["NiSi2", 5.6], ["NiSi2", 4.8], ["NiSi2", 5.1], ["NiSi2", 7.2]], "surface_states": {"about": "States with over three quarters of their weight within 5 Å of the outermost atoms. We haven't tested which of them are topological.", "percent_of_the_conductance": 7, "percent_of_the_atoms_that_lie_there": 38}}, "structure_in_r²SCAN": {"repeat_A": [[3.8064, 0.0, 0.0], [0.0, 5.3831, 0.0]], "currents'_directions": {"[1-10]": [1.0, 0.0, 0.0], "[001]": [0.0, 1.0, 0.0]}, "atoms_A": [["Si", 0.0, 4.124, 7.463], ["Si", 0.0, 1.259, 7.463], ["Ni", 1.903, 2.692, 7.513], ["Si", 1.903, 1.342, 9.316], ["Si", 1.903, 4.041, 9.316], ["Ni", 0.0, 0.0, 9.491], ["Si", 0.0, 4.028, 11.301], ["Si", 0.0, 1.355, 11.301], ["Ni", 1.903, 2.692, 11.256], ["Si", 1.903, 1.342, 13.163], ["Si", 1.903, 4.041, 13.163], ["Ni", 0.0, 0.0, 13.212], ["Si", 0.0, 4.038, 15.095], ["Si", 0.0, 1.345, 15.095], ["Ni", 1.903, 2.692, 15.063], ["Si", 1.903, 1.347, 16.981], ["Si", 1.903, 4.036, 16.981], ["Ni", 0.0, 0.0, 17.003], ["Si", 0.0, 4.039, 18.9], ["Si", 0.0, 1.344, 18.9], ["Ni", 1.903, 2.692, 18.885], ["Si", 1.903, 1.346, 20.793], ["Si", 1.903, 4.037, 20.793], ["Ni", 0.0, 0.0, 20.807], ["Si", 0.0, 4.038, 22.707], ["Si", 0.0, 1.345, 22.707], ["Ni", 1.903, 2.692, 22.693], ["Si", 1.903, 1.348, 24.6], ["Si", 1.903, 4.035, 24.6], ["Ni", 0.0, 0.0, 24.615], ["Si", 0.0, 4.038, 26.519], ["Si", 0.0, 1.345, 26.519], ["Ni", 1.903, 2.692, 26.497], ["Si", 1.903, 1.346, 28.405], ["Si", 1.903, 4.037, 28.405], ["Ni", 0.0, 0.0, 28.437], ["Si", 0.0, 4.034, 30.337], ["Si", 0.0, 1.349, 30.337], ["Ni", 1.903, 2.692, 30.288], ["Si", 1.903, 1.336, 32.199], ["Si", 1.903, 4.047, 32.199], ["Ni", 0.0, 0.0, 32.244], ["Si", 0.0, 4.034, 34.184], ["Si", 0.0, 1.349, 34.184], ["Ni", 1.903, 2.692, 34.009], ["Si", 1.903, 1.432, 36.037], ["Si", 1.903, 3.951, 36.037], ["Ni", 0.0, 0.0, 35.987]]}, "run_times": ["r²SCAN relaxation of a bulk crystal, in VASP, 2 runs (3 atoms): 15 to 37 s each on 16 vCPUs (Intel Xeon).", "r²SCAN bands of a bulk crystal, in VASP (3 atoms): 272 s on 32 vCPUs (AMD EPYC).", "PBEsol relaxation of a bulk crystal, in VASP, 2 runs (3 atoms): 10 to 131 s each on 16 vCPUs (AMD EPYC, Intel Xeon).", "PBEsol bands of a bulk crystal, in VASP (3 atoms): 109 s on 32 vCPUs (AMD EPYC).", "RPBE relaxation of a bulk crystal, in VASP, 2 runs (3 atoms): 12 to 18 s each on 16 vCPUs (AMD EPYC).", "RPBE bands of a bulk crystal, in VASP (3 atoms): 127 s on 32 vCPUs (AMD EPYC).", "PBEsol relaxation of a film, in VASP, 2 runs (48 atoms): 871 to 2,617 s each on 32 vCPUs (AMD EPYC).", "r²SCAN relaxation of a film, in VASP (48 atoms): 2,603 s on 32 vCPUs (AMD EPYC).", "r²SCAN single point of a film, in VASP, 2 runs (48 atoms): 4,175 to 4,401 s each on 32 vCPUs (AMD EPYC).", "r²SCAN bands of a film, in VASP (48 atoms): 9,063 s on 32 vCPUs (AMD EPYC).", "r²SCAN single point of a bulk crystal, in VASP (3 atoms): 211 s on 16 vCPUs (Intel Xeon).", "PBEsol bands of a film, in VASP (48 atoms): 3,920 s on 32 vCPUs (AMD EPYC).", "PBEsol single point of a bulk crystal, in VASP (3 atoms): 66 s on 16 vCPUs (Intel Xeon).", "RPBE bands of a film, in VASP (48 atoms): 3,913 s on 32 vCPUs (AMD EPYC).", "RPBE single point of a bulk crystal, in VASP (3 atoms): 81 s on 16 vCPUs (AMD EPYC)."]}